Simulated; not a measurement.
{"formula": "Sr3Mg11", "space_group": "Immm", "property": "orbital make-up of the electronic states", "method": {"name": "r²SCAN, with Löwdin's projections of the states", "program": "our DFT code", "known_error": "In our tests on 61 crystals, our DFT code and VASP agreed within 0.05 eV on a centre and 1 point on a share nine times in ten, but another choice of orbitals often changes a share by 10 to 60% of itself, and typically moves a centre by 0.1 eV, or by 0.3 for an early metal's d and 0.7 for a metal's p."}, "notes": ["Our DFT code projects the states on free atoms' orbitals, made orthogonal by Löwdin's method, and our own script averages over energy, so counts and shares are approximate.", "Densities of states are of both spins, and are converged to about 5%, except beside narrow peaks and in dips. Those at the Fermi level are averaged over about 0.1 eV, so beside a steep edge they take in its tail.", "The empty d shell of Sr is projected on for the shares, and not for the counts.", "The d shell of Sr is wide enough to take in part of the neighbours' states, so its weight at the Fermi level can be too high."], "caution": "Some of these results are doubtful; see the notes after them.", "structure": {"cell": {"a": 5.167, "b": 10.448, "c": 15.203}, "sites": [["Sr", "2a", 0, 0, 0], ["Sr", "4i", 0, 0, 0.2958], ["Mg", "2d", 0.5, 0, 0.5], ["Mg", "4h", 0, 0.1819, 0.5], ["Mg", "8l", 0, 0.2875, 0.1288], ["Mg", "8l", 0, 0.352, 0.3312]], "relaxed_in": "r²SCAN", "starting_structure": "a calculated one from the Alexandria database"}, "values": {"states_at_the_fermi_level_per_eV_per_atom": 0.55, "mean_states_per_eV_per_atom_in_ranges_from_the_fermi_level": {"−1.5 to 0 eV": 0.52, "−0.3 to 0 eV": 0.59, "0 to 0.3 eV": 0.5, "0 to 1.5 eV": 0.52}, "shares_at_the_fermi_level_percent": {"Sr 4d": 40, "the rest": 60}, "states_at_the_fermi_level_per_eV_per_atom_of_its_element": {"Sr 4d": 1.02}}, "ground_state": {"method": "r²SCAN", "program": "our DFT code", "energy_above_hull_meV_per_atom": 61, "magnetic_order": "none"}, "notes_on_the_results": {"notes": ["This analysis names no shell of its elements.", "Within 1.5 eV of the Fermi level the density of states, per eV and atom and averaged over about 0.1 eV, is highest (0.63) at +0.70 eV. Within 1.5 eV of the Fermi level it is lowest (0.40) at −1.25 eV.", "The rest of the states lies in shells that aren't named, such as most elements' outer s, or in no orbital, as between the atoms. At the Fermi level it is so large that the named shells are a poor description. Most metals' empty p shells aren't projected on, so their neighbours' counts and shares take in part of that weight."]}, "run_times": {"this_property": ["Our DFT code, r²SCAN single point with density of states (14 atoms, 8×8×8 k-mesh, 14×14×14 k-mesh for the density of states): 80 s on 16 vCPUs (AMD EPYC)."]}}